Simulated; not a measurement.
{"formula": "Sr2MgPd2Al", "space_group": "Ibam", "property": "optical response and colour of a metal", "method": {"name": "r²SCAN", "program": "dft", "known_error": "In our tests on 21 metals, its reflectance near 633 nm missed the measured one by 4 percentage points in the median, but by 19 to 28 in copper, TiN and AuAl₂, and in an earlier test by 38 in VN."}, "notes": ["The spectrum is that of independent particles, without local fields or spin–orbit coupling. The free electrons' damping isn't calculated, but taken as 0.1 eV. The transitions between bands are smeared by 0.1 eV, and their lifetimes, which would smooth peaks and dips, are left out.", "A reflectance is a flat surface's at normal incidence, and the colour is that of its mirror reflection in daylight. They and ε are means over polarisations. The film is free-standing and has that mean ε, and the sunlight is AM1.5G. The sphere is far smaller than the wavelength, and a value for a range is a mean over photon energy.", "The lowest plasmon is taken as the first energy at which ε₁ rises through zero with an ε₂ under 2, or under 5 if that zero is sharp. The strongest peak of energy loss can lie far higher."], "values": {"unscreened_plasma_energy_of_free_electrons_eV": 4.08, "least_unscreened_plasma_energy_over_polarisations_eV": 2.44, "polarisation_of_plasmon_and_onset": "along c", "lowest_plasmon_eV": 7.33, "interband_onset_eV": null, "reflectance_percent": {"450 nm": 51, "550 nm": 68, "633 nm": 71, "650 nm": 72}, "permittivity_at_633_nm": {"ε1": -10, "ε2": 10}, "interband_ε2": {"0.5 eV": 64, "0.75 eV": 36, "1 eV": 31, "1.25 eV": 27, "1.5 eV": 19, "2 eV": 9.6, "3 eV": 5.9, "5 eV": 2.8}, "plasmonic_quality_−ε1/ε2_at_633_nm": 1.0, "colour_CIELAB": {"L*": 86, "a*": -3, "b*": 14, "C*": 14}, "sunlight_absorbed_by_an_opaque_piece_percent": 31, "daylight_through_a_10_nm_film_percent": 42, "width_of_hyperbolic_range_eV": 0.0, "absorption_of_a_small_sphere_in_water_um2_per_um3": {"400 to 700 nm": 36, "700 to 1350 nm": 4.1}, "mean_interband_ε2_from_800_to_2500_nm": 33}, "structure": {"cell": {"a": 6.184, "b": 15.565, "c": 6.243}, "sites": [["Sr", "8j", 0.25, 0.17, 0], ["Mg", "4a", 0, 0, 0.25], ["Pd", "8j", 0.2271, 0.4062, 0], ["Al", "4b", 0.5, 0, 0.25]], "relaxed_in": "r²SCAN", "starting_structure": "a calculated one from the Alexandria database"}, "ground_state": {"method": "r²SCAN", "program": "dft", "energy_above_hull_meV_per_atom": 21, "magnetic_order": "none"}, "notes_on_the_results": {"notes": ["The free electrons' plasma energy is 4.08 eV (4.6 along a, 2.4 along b and 4.8 along c). The plasmon is given for light polarised along c, where the crystal conducts best. With the transitions between bands, the lowest plasmon lies at 7.33 eV, where that polarisation's ε₁ rises through zero and ε₂, with the free electrons' part, is 1.7. By axis, the lowest plasmons are: 6.83 eV (a zero at 5.83 eV is too damped) along a, 7.33 eV (a zero at 0.37 eV is too damped) along b and 7.33 eV along c.", "For light polarised along c, the ε₂ of the transitions between bands is already over 1 at 0.3 eV, the lowest energy that is looked at, so no onset is given. A clear window, in which it stays under 1 just above the plasmon, is looked for only where the plasmon lies under 5 eV.", "At 633 nm, by axis, ε is −11 + 8.2i along a, −8.2 + 16i along b and −11 + 6.2i along c. Depending on the polarisation, it reflects 73% along a, 62% along b and 76% along c, a contrast of 14 points.", "Between 0.5 and 5 eV, a small sphere of it in water absorbs with its most prominent peak at 4.96 eV, where its cross-section for each volume is 116 μm² per μm³ and ε is −1.7 + 3.0i for the polarisation that absorbs most. The sphere's plasmon needs ε₁ near −3.5 and a small ε₂.", "From 0.72 eV to 1.32 eV, ε₁ is negative for one polarisation and positive for another, and that is the widest of several such stretches. But to count as hyperbolic it has to be larger in size than ε₂ in both, and no such range is 0.05 eV wide. Within that stretch it comes nearest at 1.04 eV, where ε is −26 + 34i along a, 14 + 31i along b and −38 + 32i along c."]}, "run_times": {"this_property": ["r²SCAN single point with independent-particle optics (12 atoms, 200 k-points, 100-point k-mesh for the optics, 195 bands, k·p interpolation between the k-points): 2.0 min on 4 vCPUs (AMD EPYC)."]}}